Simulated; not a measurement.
{"formula": "TiCoAl", "space_group": "Pnma", "property": "relaxed structure and formation energy", "method": {"name": "r²SCAN", "program": "dft", "known_error": "On alloys and other crystals with few anions or none in our tests, it missed measured formation enthalpies by 0.05 eV per atom and volumes by 1.5% on average. Its competing phases and elements may have used any of our builds. Put on one zero, their energies agreed within 0.13 meV per atom in nine of ten, but about one magnetic run in fifty ended in another state."}, "notes": ["A learned potential took the relaxation's first steps, and DFT finished it. No distortion of lower symmetry was looked for, except any that an order of spins or orbitals brings, so the crystal may be unstable against one.", "The hull is built from a list of measured and predicted phases of these elements, in the same method. Most of those were relaxed by a learned potential and then loosely by DFT, which in a few left the potential's cell as it was.", "In our tests the cohesive energies of 22 transition metals missed by 0.4 eV per atom on average, and a compound carries its elements' errors in proportion.", "The states at the Fermi level are averaged over about 0.1 eV.", "The formation energy is relative to ω-Ti (lower in r²SCAN than its usual form), ferromagnetic fcc Co (lower in r²SCAN than its usual form) and fcc Al.", "r²SCAN puts the magnetic metals Cr, Fe and Co too low in energy beside many of their compounds, so one that has been made can seem unstable, most of all where that element is among its competing phases. In our tests, the formation energies of CoSb, Co₂P, Zr₂Co, HfCo₂, FeGe, FeSi and Cr₃Si lay about 0.1 to 0.2 eV per atom above measured ones, but those of Pt's alloys with Cr or Fe (CrPt₃, FePt, FePt₃ and Fe₃Pt) lay about as far below."], "caution": "Some of these results are doubtful; see the notes after them.", "structure": {"cell": {"a": 5.737, "b": 4.069, "c": 7.056}, "sites": [["Ti", "4c", 0.026, 0.25, 0.178], ["Co", "4c", 0.2271, 0.25, 0.8965], ["Al", "4c", 0.1467, 0.25, 0.5639]], "relaxed_in": "r²SCAN", "before_relaxation": {"source": "a calculated one from the Open Quantum Materials Database", "space_group": "Pnma", "cell": {"a": 5.764, "b": 4.066, "c": 7.106}, "sites": [["Ti", "4c", 0.0264, 0.25, 0.1782], ["Co", "4c", 0.2257, 0.25, 0.896], ["Al", "4c", 0.147, 0.25, 0.5641]]}}, "values": {"formation_energy_eV_per_atom": -0.418, "energy_above_hull_meV_per_atom": 132, "cohesive_energy_eV_per_atom": 4.75, "band_gap_eV": 0.0, "states_at_fermi_level_per_eV_per_atom": 0.53, "unenhanced_sommerfeld_coefficient_mJ_per_K2_per_mol_of_atoms": 1.24, "density_g_per_cm3": 5.39, "volume_Å3_per_atom": 13.73, "magnetic_order": "none", "dimensions_of_bonding": 3, "is_polar": false, "nearest_neighbours_Å": {"Ti–Co": 2.3, "Co–Al": 2.39}, "neighbours": {"Ti": "5 Co (1 at 2.30, 2 at 2.55 and 2 at 2.92 Å), 6 Al at 2.77 to 2.90 Å and 2 Ti at 3.04 Å", "Co": "5 Ti (1 at 2.30, 2 at 2.55 and 2 at 2.92 Å) and 4 Al (1 at 2.39, 1 at 2.42 and 2 at 2.46 Å)", "Al": "4 Co (1 at 2.39, 1 at 2.42 and 2 at 2.46 Å), 6 Ti at 2.77 to 2.90 Å and 2 Al at 2.79 Å"}, "shortest_distances_of_other_pairs_Å": {"Co–Co": 3.54}, "lowest_mixture_of_other_formulas": [{"formula": "Co2TiAl", "space_group": "Fm-3m", "share_of_atoms": 0.667, "formation_energy_eV_per_atom": -0.604, "structure_is_from": "the Materials Project"}, {"formula": "TiAl", "space_group": "P4/mmm", "share_of_atoms": 0.333, "formation_energy_eV_per_atom": -0.444, "structure_is_from": "the Materials Project"}], "energy_above_that_mixture_meV_per_atom": 132}, "notes_on_the_results": {"notes": ["Another structure of this formula, one from OQMD in space group P-62m, lies 45 meV per atom below the crystal. That structure has a formation energy of −0.463 eV per atom and 13.5 Å³ per atom, and is listed with 9 atoms in its primitive cell. On its own mesh of k-points, that structure's gap is zero in r²SCAN.", "No lower state came from starting with parallel or opposed spins."]}, "run_times": {"relaxation_and_ground_state": ["The learned potential PET-OMat, first guess at the structure, which DFT may not use (12 atoms): 9 s on 4 vCPUs (AMD EPYC).", "r²SCAN single point, 9 runs (12 atoms): from 14 s (240 k-points, light settings) to 43 s (200 k-points, spin-polarised, light settings) on 4 vCPUs (Intel Xeon), summing to 4.4 min.", "r²SCAN single point, 3 runs (spin-polarised, light settings): from 13 s (12 atoms, 200 k-points) to 47 s (24 atoms, 120 k-points) on 16 vCPUs (Intel Xeon), summing to 93 s.", "r²SCAN relaxation (12 atoms, 224 k-points, 7 steps): 16 s on 16 vCPUs (Intel Xeon).", "r²SCAN single point with band energies (12 atoms, 280 k-points, bands at 246 k-points): 11 s on 16 vCPUs (Intel Xeon).", "Together these used 50 vCPU-minutes."]}}